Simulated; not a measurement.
{"material": "amorphous SiO₂/largely crystalline HfO₂ with an oxide layer of Eu", "family": "dipole layers between amorphous silica and largely crystalline hafnia", "design": {"dopant": "Eu", "codopant": null, "share": 50}, "added_cations_1e14_per_cm2": {"Eu": 7.26}, "method": "Learned potentials made this structure. NEP89 quenched the two films, and PET-MAD relaxed them, and then, with every mass set to 25 u, melted the middle of the stack at 5000 K, held it at 3200 K for 4.5 ps, cooled it to 1400 K in 9 ps and then to 100 K, and relaxed it. r²SCAN in VASP at 420 eV (PAW, Γ point, dipole correction) then relaxed it for up to 12 steps, towards 0.12 eV/Å. Atoms tagged 0 stayed where the potentials put them, and those tagged 2 moved as one body. A threshold shift is the vacuum step of a blank, which is the same stack with a layer of HfO₂, less this stack's. The learned potential is poor for open 4f shells, so it melted Y in place of Eu, and only the DFT relaxation tells the two apart. There Eu is trivalent, with its 4f electrons held in the core, so their levels are left out of the gap. Our DFT code has no PAW file of Eu, Gd or Yb with 4f in the core, so VASP calculated these cells. The undoped ones are our DFT code's.", "check_against_measurements": "This method missed its check: for six elements, differences between mean shifts were 0.32 V off, where 0.25 was allowed and predicting no change gives 0.44. That supports a large change's direction, and not its size. The other quantities are unchecked. No measured shift was compared for Eu.", "limits": "There is no silicon channel, gate metal or fixed charge, and the layer was put at the interface by hand. The potentials have no explicit long-range electrostatics. PET-MAD's energies favour large dipoles more than r²SCAN's do, so it probably exaggerates differences between layers. The slab's free faces can set its gap. The melt's height is fixed by an assumed volume for each oxide, which the added thickness mostly repeats.", "note": "This is one small glass. Its step scatters from glass to glass by 0.6 to 1.2 V, depending on the layer, so only the mean of many is a prediction. A state's shares are of its weight inside VASP's PAW spheres, and another division would give other shares.", "zero_of_the_shifts": "The blank only adds HfO₂ to HfO₂, which should shift nothing, yet its vacuum step lies 0.26 ± 0.05 V from that of the stack with no layer, for an unknown cause. So the zero of these shifts is unsure by about that much, and those from the blank were mostly more negative than the measured ones.", "threshold_shift_of_all_cells_V": {"mean": -0.406, "standard_error": 0.071, "cells": 128, "mean_from_the_stack_with_no_layer": -0.141}, "r2SCAN": {"vacuum_step_hafnia_less_silica_eV": -1.45, "slab_gap_eV": 3.917, "highest_filled_state_shares": {"Si": 0.0, "O": 0.85, "Hf": 0.03, "Eu": 0.12}, "lowest_empty_state_shares": {"Si": 0.0, "O": 0.15, "Hf": 0.82, "Eu": 0.03}, "threshold_shift_V": 0.058, "largest_force_left_eV_per_angstrom": 0.273, "dopants": {"Eu": {"effective_coordination_number": 5.84, "oxygen_bond_angstrom": 2.338, "share_of_its_oxygens_on_Si": 0.31, "share_of_its_oxygens_on_Hf": 0.9}}, "Si_O_Si_bridges": 41, "oxygens_on_one_Si": 14, "O_O_bonds": 0}, "structure_from_the_learned_potentials": {"cell_angstrom": [10.5, 10.5, 29.0], "elements": "Si O O O O O O O O O Si Si O Si O O O O O Si O O Si Si Si O O Si O O O O O Si Si Si Si O O O Si O Si O O Si O Si O O O O O O O Si Si O O Si O Si Si O O Si O O O O O Si Hf Hf O Hf Hf O O O Hf O Hf O O O O O O O O O O O Hf Hf O O O O O O O O O O O Hf O O O Hf O Hf Hf O Hf O O Hf O Hf Hf O O Hf O O Hf O O Hf Hf O Hf O O O Hf O Hf O O Hf O O Eu O O O O Eu Eu O Eu Eu O O O Eu Eu O Eu O", "tags": "01001000000011111010000110011010001111010101011010101011001001100001111011121212221222222221112211222112122112121211121212221112211121211112122111111111111111111111", "positions_angstrom": [[1.001, 0.464, 6.161], [0.39, 9.873, 10.402], [0.733, 9.462, 5.535], [10.414, 1.648, 5.82], [2.211, 0.808, 11.624], [9.079, 9.995, 8.499], [3.467, 5.588, 7.374], [7.79, 6.24, 5.173], [2.524, 7.428, 5.548], [0.857, 7.606, 7.486], [3.625, 1.691, 6.625], [9.263, 5.832, 5.756], [2.008, 2.367, 18.871], [1.807, 8.182, 15.561], [8.15, 3.213, 12.578], [9.925, 4.042, 10.969], [5.563, 8.194, 12.144], [1.061, 4.887, 7.723], [10.034, 1.52, 12.022], [0.24, 6.236, 8.116], [2.949, 3.075, 7.112], [9.174, 3.035, 7.853], [0.988, 7.881, 5.884], [9.148, 5.417, 10.467], [3.331, 4.654, 11.151], [4.939, 6.402, 5.225], [7.831, 2.153, 5.795], [9.831, 2.219, 15.085], [10.293, 6.303, 9.691], [4.55, 7.909, 7.306], [4.502, 1.578, 10.305], [6.599, 3.22, 7.853], [0.977, 0.293, 7.767], [2.572, 4.368, 7.986], [9.072, 2.695, 11.358], [10.477, 0.137, 8.991], [1.836, 5.809, 13.45], [7.302, 9.114, 10.356], [10.41, 6.859, 5.164], [2.788, 9.463, 15.377], [3.802, 6.824, 6.34], [8.065, 2.343, 10.103], [9.294, 2.764, 6.229], [7.992, 4.872, 9.449], [5.089, 1.95, 5.957], [5.777, 8.52, 10.623], [2.92, 4.412, 9.58], [7.906, 3.385, 8.83], [8.537, 1.348, 14.477], [3.947, 0.714, 7.858], [2.205, 7.437, 16.959], [9.305, 6.053, 7.38], [0.279, 1.623, 9.686], [6.349, 5.993, 7.335], [1.906, 7.207, 14.274], [3.535, 1.768, 11.6], [7.565, 9.588, 8.829], [6.233, 4.165, 5.398], [9.394, 3.771, 15.111], [6.339, 5.727, 5.729], [6.504, 0.295, 8.603], [4.931, 0.445, 9.139], [0.688, 0.846, 11.09], [2.498, 0.951, 5.714], [7.126, 8.416, 7.81], [6.422, 2.822, 6.266], [9.533, 4.225, 5.504], [2.786, 3.229, 11.822], [5.665, 7.201, 9.638], [2.537, 5.845, 11.964], [4.689, 9.571, 9.965], [5.906, 7.376, 8.04], [1.75, 0.717, 19.84], [8.949, 2.779, 19.664], [10.484, 4.105, 20.228], [8.885, 6.745, 23.408], [5.451, 8.0, 19.263], [1.881, 7.999, 21.823], [4.729, 3.421, 15.164], [1.884, 0.025, 22.018], [3.634, 9.411, 22.307], [5.383, 7.999, 21.825], [8.923, 5.058, 13.505], [0.137, 5.595, 23.831], [3.633, 2.788, 23.778], [8.884, 5.273, 22.022], [0.134, 8.035, 23.78], [5.382, 2.749, 21.822], [7.13, 2.787, 23.778], [7.133, 8.038, 23.783], [3.635, 0.348, 23.832], [0.297, 8.822, 15.745], [5.618, 0.309, 17.797], [0.912, 2.035, 14.606], [3.634, 4.16, 22.307], [0.134, 9.41, 22.31], [8.54, 6.839, 17.617], [6.934, 4.743, 14.212], [0.134, 2.787, 23.776], [7.133, 0.348, 23.836], [1.884, 2.75, 21.822], [6.476, 6.398, 19.577], [7.063, 2.581, 16.458], [3.634, 5.598, 23.834], [1.804, 9.992, 18.247], [8.883, 8.0, 21.825], [5.386, 0.024, 22.018], [1.776, 7.995, 19.01], [3.647, 4.524, 20.188], [5.383, 5.274, 22.018], [5.647, 4.796, 17.447], [7.133, 9.41, 22.312], [3.559, 7.61, 19.63], [1.885, 6.745, 23.405], [5.564, 0.836, 19.74], [3.717, 0.006, 20.189], [7.739, 0.576, 16.223], [8.883, 0.023, 22.022], [9.815, 1.457, 16.546], [5.384, 1.495, 23.405], [7.299, 4.05, 20.244], [8.884, 1.496, 23.407], [5.383, 6.745, 23.408], [7.132, 5.598, 23.832], [8.706, 9.734, 17.461], [8.894, 8.081, 16.133], [6.74, 9.432, 20.082], [0.134, 0.348, 23.832], [1.885, 1.497, 23.405], [7.558, 1.335, 19.598], [0.337, 5.363, 13.264], [1.892, 4.352, 19.214], [7.132, 4.161, 22.307], [0.385, 9.226, 20.171], [0.135, 4.161, 22.306], [0.744, 6.328, 19.204], [5.096, 2.592, 18.859], [5.172, 7.842, 17.328], [5.524, 4.567, 19.422], [1.886, 5.275, 22.015], [5.079, 2.158, 16.829], [3.63, 8.039, 23.777], [8.883, 2.749, 21.823], [2.983, 2.765, 14.396], [8.389, 6.048, 11.766], [4.868, 7.01, 14.676], [8.887, 10.02, 19.537], [8.884, 4.143, 18.197], [5.823, 0.786, 15.289], [8.711, 6.484, 14.931], [4.287, 1.723, 13.05], [9.037, 5.914, 19.523], [7.765, 4.824, 16.464], [2.608, 4.701, 17.503], [6.481, 2.551, 13.944], [1.383, 0.49, 16.393], [7.396, 9.172, 15.378], [3.16, 1.717, 16.107], [2.644, 4.751, 14.41], [5.115, 9.031, 15.5], [5.796, 6.204, 12.902], [10.246, 1.242, 19.738], [3.998, 5.827, 16.314], [4.868, 4.794, 11.551]]}, "structure_after_r2SCAN": {"cell_angstrom": [10.5, 10.5, 29.0], "elements": "Si O O O O O O O O O Si Si O Si O O O O O Si O O Si Si Si O O Si O O O O O Si Si Si Si O O O Si O Si O O Si O Si O O O O O O O Si Si O O Si O Si Si O O Si O O O O O Si Hf Hf O Hf Hf O O O Hf O Hf O O O O O O O O O O O Hf Hf O O O O O O O O O O O Hf O O O Hf O Hf Hf O Hf O O Hf O Hf Hf O O Hf O O Hf O O Hf Hf O Hf O O O Hf O Hf O O Hf O O Eu O O O O Eu Eu O Eu Eu O O O Eu Eu O Eu O", "tags": "01001000000011111010000110011010001111010101011010101011001001100001111011121212221222222221112211222112122112121211121212221112211121211112122111111111111111111111", "positions_angstrom": [[1.001, 0.464, 6.161], [0.413, 9.786, 10.356], [0.733, 9.462, 5.535], [10.414, 1.648, 5.82], [2.294, 0.625, 11.548], [9.079, 9.995, 8.499], [3.467, 5.588, 7.374], [7.79, 6.24, 5.173], [2.524, 7.428, 5.548], [0.857, 7.606, 7.486], [3.625, 1.691, 6.625], [9.263, 5.832, 5.756], [2.185, 1.437, 18.593], [2.026, 7.714, 15.586], [8.301, 3.07, 12.527], [10.026, 3.96, 10.866], [5.62, 8.09, 12.151], [1.061, 4.887, 7.723], [10.157, 1.448, 12.018], [0.24, 6.236, 8.116], [2.949, 3.075, 7.112], [9.174, 3.035, 7.853], [0.988, 7.881, 5.884], [9.214, 5.351, 10.499], [3.402, 4.464, 11.108], [4.939, 6.402, 5.225], [7.831, 2.153, 5.795], [10.04, 1.866, 15.038], [10.298, 6.296, 9.697], [4.55, 7.909, 7.306], [4.572, 1.537, 10.265], [6.599, 3.22, 7.853], [0.977, 0.293, 7.767], [2.572, 4.368, 7.986], [9.208, 2.6, 11.27], [10.483, 0.096, 8.982], [1.954, 5.486, 13.42], [7.301, 9.108, 10.356], [10.41, 6.859, 5.164], [3.008, 8.994, 15.537], [3.802, 6.824, 6.34], [8.115, 2.293, 10.066], [9.294, 2.764, 6.229], [8.01, 4.853, 9.498], [5.089, 1.95, 5.957], [5.787, 8.484, 10.639], [2.939, 4.325, 9.553], [7.906, 3.385, 8.83], [8.821, 0.946, 14.355], [3.947, 0.714, 7.858], [2.417, 6.763, 16.874], [9.305, 6.053, 7.38], [0.304, 1.566, 9.706], [6.349, 5.993, 7.335], [2.067, 6.887, 14.206], [3.595, 1.61, 11.551], [7.565, 9.588, 8.829], [6.233, 4.165, 5.398], [9.513, 3.389, 15.043], [6.339, 5.727, 5.729], [6.504, 0.295, 8.603], [4.938, 0.4, 9.114], [0.762, 0.73, 11.076], [2.498, 0.951, 5.714], [7.126, 8.416, 7.81], [6.422, 2.822, 6.266], [9.533, 4.225, 5.504], [2.836, 3.043, 11.752], [5.683, 7.177, 9.637], [2.625, 5.635, 11.933], [4.703, 9.534, 9.967], [5.906, 7.376, 8.04], [2.01, -0.084, 19.813], [9.18, 1.841, 19.436], [10.761, 3.072, 20.077], [9.119, 5.561, 23.248], [5.775, 6.987, 19.199], [2.115, 6.815, 21.664], [4.872, 3.013, 15.127], [2.119, -1.16, 21.859], [3.868, 8.227, 22.148], [5.618, 6.815, 21.666], [9.032, 4.788, 13.58], [0.371, 4.411, 23.672], [3.868, 1.604, 23.619], [9.118, 4.088, 21.862], [0.368, 6.851, 23.621], [5.616, 1.565, 21.662], [7.364, 1.603, 23.618], [7.368, 6.854, 23.623], [3.869, -0.836, 23.672], [0.514, 8.315, 15.792], [5.754, -0.427, 17.545], [1.113, 1.695, 14.576], [3.868, 2.976, 22.148], [0.368, 8.226, 22.15], [9.078, 6.809, 18.009], [7.029, 4.431, 14.225], [0.369, 1.603, 23.617], [7.367, -0.836, 23.677], [2.119, 1.566, 21.663], [6.829, 5.375, 19.429], [7.259, 2.074, 16.353], [3.869, 4.413, 23.675], [1.958, 9.152, 18.266], [9.117, 6.815, 21.666], [5.62, -1.16, 21.858], [2.012, 7.136, 18.91], [3.836, 3.516, 20.045], [5.617, 4.09, 21.859], [5.71, 3.918, 17.442], [7.368, 8.226, 22.152], [3.832, 6.922, 19.567], [2.12, 5.56, 23.246], [5.797, -0.073, 19.495], [3.956, -0.682, 20.07], [7.978, 0.142, 15.995], [9.117, -1.161, 21.863], [10.002, 1.19, 16.535], [5.619, 0.311, 23.246], [7.493, 2.925, 20.129], [9.118, 0.312, 23.248], [5.618, 5.561, 23.248], [7.366, 4.414, 23.672], [9.041, 9.473, 17.236], [9.149, 7.686, 16.202], [6.943, 8.451, 19.918], [0.369, -0.836, 23.673], [2.119, 0.313, 23.246], [7.792, 0.396, 19.401], [0.434, 5.061, 13.273], [2.125, 3.459, 18.991], [7.367, 2.977, 22.147], [0.551, 8.064, 20.079], [0.369, 2.977, 22.147], [1.156, 5.347, 19.09], [5.327, 1.725, 18.759], [5.577, 6.973, 17.27], [5.752, 3.606, 19.403], [2.121, 4.091, 21.856], [5.264, 1.644, 16.712], [3.864, 6.854, 23.618], [9.117, 1.565, 21.664], [3.094, 2.383, 14.416], [8.501, 5.891, 11.871], [4.979, 6.605, 14.59], [9.124, 8.961, 19.317], [9.066, 3.5, 18.184], [6.032, 0.374, 15.137], [8.872, 6.0, 15.189], [4.342, 1.47, 12.993], [9.432, 5.178, 19.601], [7.854, 4.28, 16.523], [2.784, 3.831, 17.268], [6.603, 2.211, 13.794], [1.578, 0.098, 16.599], [7.646, 8.698, 15.31], [3.387, 1.208, 15.998], [2.778, 4.38, 14.316], [5.328, 8.589, 15.589], [5.953, 5.987, 12.763], [10.484, 0.282, 19.636], [4.216, 5.186, 16.156], [4.96, 4.555, 11.442]]}, "run_times": ["melt and quench of 2 cells with the learned potential PET-MAD, 64 runs (164 atoms): 2,331 to 5,099 s each on 4 vCPUs (AMD EPYC, Intel Xeon).", "r²SCAN relaxation in VASP, 128 runs (164 atoms): 930 to 4,250 s each on 16 vCPUs (AMD EPYC, Intel Xeon).", "HSE06 single point in VASP, 4 runs (164 atoms): 1,273 to 1,551 s each on 16 vCPUs (AMD EPYC)."]}